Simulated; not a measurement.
{"material": "PbFI on BiClTe", "family": "stacked monolayers of unlike semiconductors", "design": {"first": "BiClTe", "second": "PbFI"}, "what": "The band offsets of one monolayer on another. The barrier for an electron is the second sheet's conduction edge less the first's, and for a hole the first's valence edge less the second's. Where a sheet's two faces are of different elements, the one named last faces the other sheet. A polar sheet's free structure may be given either way up. No sheet's stability was tested. Structures are Cartesian, in Å.", "method": "The programs are VASP 6.6.1 (our patched build r9) and our DFT code, both without spin polarisation. Each free sheet is relaxed in r²SCAN+rVV10 in VASP, within its structure type, after a rough relaxation in PBEsol. Its band edges against the vacuum are from HSE06 in VASP, plus a shift by spin–orbit coupling. Its r²SCAN edges, which are given for comparison, are also VASP's, without the coupling. For BiClTe, the spin–orbit shift is the difference between HSE06's bands with and without the coupling, in our DFT code. That sheet's bands are then interpolated onto a finer k-mesh, with the help of r²SCAN's bands with the coupling, also from our DFT code. The rise in the vacuum level across BiClTe is from HSE06 in VASP, plus what the coupling adds to it in our DFT code's HSE06. For PbFI, the spin–orbit shift is the difference between HSE06's bands with and without the coupling, in our DFT code. That sheet's bands are then interpolated onto a finer k-mesh, with the help of r²SCAN's bands with the coupling, also from our DFT code. A slightly strained common cell gives the spacing, the binding and the dipole that joining makes, which is added to the offsets. The stack is relaxed in r²SCAN+rVV10 in VASP, with no dipole correction, and then in our DFT code, with a dipole correction, to forces of 0.03 eV/Å. Its binding and dipole are from single points in r²SCAN+rVV10 in our DFT code, with a dipole correction and without spin–orbit coupling. The common cell stands for a twisted or incommensurate stack, on which the spacing and binding depend. The sheets' mixing of states and screening of each other are left out, as are excitons, and an alloy is one ordered cell. The check against measurements used only VASP, with spin–orbit shifts from r²SCAN, so the steps in our DFT code are untested against measurement.", "check_against_measurements": {"summary": "No barrier for electrons was scored against a measurement in this family. Five between dichalcogenides of Mo, W or Pt were missed by 0.07 eV on average (Baranowski 2017, Li 2021, Catanzaro 2023, Zhao 2024, Zhang 2025). The one that was found for another sheet, from MoS₂ into BN, is converted from two measurements for holes that disagree (Xing 2020, Huberich 2026), and the calculation is 1.3 eV under their mean. The barrier for holes failed its check, mostly through doubtful measurements that it missed by up to 2.8 eV, as from WSe₂ into SnS₂ (Zribi 2019). It was 0.4 to 0.5 eV too small into BN from three dichalcogenides (Ulstrup 2019, Sushko 2020, Magorrian 2022), and 0.4 too large from MoSe₂ into PbI₂ (Xiao 2020). From WS₂ into GaS it is 0.97 eV, against 0.58 for stoichiometric GaS and 0.92 for a sulphur-poor film (Lu 2021). The least change below is a guess from those misses. No binding energy was checked.", "properties": {"barrier for electrons": {"bar": "unchecked", "least_change_taken_as_resolved": "0.6 eV"}}, "failed": {"barrier for holes": "an error in a change of 1.12 eV, against a bar of 0.35 and 1.07 for predicting no change, mostly through three doubtful measurements among nine"}}, "caution": "Some of these results are doubtful; see the notes after them.", "first": {"name": "BiClTe", "formula": "BiTeCl", "structure_type": "octahedra, like CdI₂", "edges_against_the_facing_vacuum_eV": {"r2SCAN": {"valence": -6.131, "conduction": -3.958}, "HSE06": {"valence": -6.347, "conduction": -3.876}, "HSE06_with_spin_orbit_shift": {"valence": -5.883, "conduction": -4.546}}, "edges_in_this_cell's_zone": ["Γ", "Γ"], "gap_eV": 1.337, "least_direct_gap_eV": 1.337, "vacuum_rise_from_far_to_facing_side_eV": -1.3, "before_relaxing": {"symbols": ["Cl", "Bi", "Te"], "cell": [[3.7752, 0.0, 0.0], [-1.8876, 3.269419, 0.0], [0.0, 0.0, 17.550974]], "positions": [[0.0, 2.179613, 7.0], [0.0, 0.0, 8.489593], [1.8876, 1.089806, 10.550974]]}, "relaxed": {"symbols": ["Cl", "Bi", "Te"], "cell": [[4.247868, 0.0, 0.0], [-2.123934, 3.678762, 0.0], [0.0, 0.0, 17.38931]], "positions": [[-0.0, 2.452508, 7.0], [-0.0, 0.0, 8.623537], [2.123934, 1.226254, 10.38931]]}}, "second": {"name": "PbFI", "formula": "PbIF", "structure_type": "square, like PbFCl", "edges_against_the_facing_vacuum_eV": {"r2SCAN": {"valence": -6.856, "conduction": -4.096}, "HSE06": {"valence": -7.173, "conduction": -3.957}, "HSE06_with_spin_orbit_shift": {"valence": -6.851, "conduction": -4.159}}, "edges_in_this_cell's_zone": ["0.31 Å⁻¹ from Γ", "Γ"], "gap_eV": 2.692, "least_direct_gap_eV": 3.078, "vacuum_rise_from_far_to_facing_side_eV": 0.0, "before_relaxing": {"symbols": ["I", "Pb", "F", "F", "Pb", "I"], "cell": [[3.944, 0.0, 0.0], [0.0, 3.944, 0.0], [0.0, 0.0, 20.2392]], "positions": [[0.0, 1.972, 7.0], [1.972, 0.0, 8.89], [0.0, 0.0, 10.1196], [1.972, 1.972, 10.1196], [0.0, 1.972, 11.3492], [1.972, 0.0, 13.2392]]}, "relaxed": {"symbols": ["I", "Pb", "F", "F", "Pb", "I"], "cell": [[4.173174, 0.0, 0.0], [0.0, 4.173174, 0.0], [0.0, 0.0, 20.123695]], "positions": [[0.0, 2.086587, 7.0], [2.086587, 0.0, 8.608933], [0.0, 0.0, 10.061847], [2.086587, 2.086587, 10.061847], [0.0, 2.086587, 11.514761], [2.086587, 0.0, 13.123695]]}}, "alignment": "type I, with both carriers lowest in BiClTe", "barriers_from_first_into_second_eV": {"electron": 0.329, "hole": 1.026}, "stack": {"principal_strains": [[0.0201, -0.0088], [0.009, -0.019]], "spacing_A": 3.702, "rigid_binding_meV_per_A2": 10.5, "rise_of_second_sheet_by_the_dipole_eV": -0.058, "before_relaxing": {"symbols": ["Cl", "Bi", "Te", "Cl", "Bi", "Te", "Cl", "Bi", "Te", "Cl", "Bi", "Te", "Cl", "Bi", "Te", "Cl", "Bi", "Te", "Cl", "Bi", "Te", "Cl", "Bi", "Te", "Cl", "Bi", "Te", "Cl", "Bi", "Te", "Cl", "Bi", "Te", "Cl", "Bi", "Te", "I", "Pb", "F", "F", "Pb", "I", "I", "Pb", "F", "F", "Pb", "I", "I", "Pb", "F", "F", "Pb", "I", "I", "Pb", "F", "F", "Pb", "I", "I", "Pb", "F", "F", "Pb", "I", "I", "Pb", "F", "F", "Pb", "I", "I", "Pb", "F", "F", "Pb", "I", "I", "Pb", "F", "F", "Pb", "I", "I", "Pb", "F", "F", "Pb", "I", "I", "Pb", "F", "F", "Pb", "I", "I", "Pb", "F", "F", "Pb", "I"], "cell": [[12.972148, 0.0, 0.0], [-4.100296, 14.617663, 0.0], [0.0, 0.0, 27.140005]], "positions": [[6.616597, 8.52697, 7.0], [6.653889, 10.963247, 8.623537], [4.473218, 9.745108, 10.38931], [8.722683, 4.872554, 7.0], [8.759976, 7.308831, 8.623537], [6.579305, 6.090693, 10.38931], [10.82877, 1.218139, 7.0], [10.866062, 3.654416, 8.623537], [8.685391, 2.436277, 10.38931], [2.292548, 8.52697, 7.0], [2.32984, 10.963247, 8.623537], [0.149169, 9.745108, 10.38931], [4.398634, 4.872554, 7.0], [4.435926, 7.308831, 8.623537], [2.255255, 6.090693, 10.38931], [6.50472, 1.218139, 7.0], [6.542012, 3.654416, 8.623537], [4.361342, 2.436277, 10.38931], [4.510511, 12.181386, 7.0], [8.648099, 0.0, 8.623537], [2.367132, 13.399524, 10.38931], [-2.031502, 8.52697, 7.0], [-1.99421, 10.963247, 8.623537], [8.797268, 9.745108, 10.38931], [0.074584, 4.872554, 7.0], [0.111877, 7.308831, 8.623537], [10.903354, 6.090693, 10.38931], [2.180671, 1.218139, 7.0], [2.217963, 3.654416, 8.623537], [0.037292, 2.436277, 10.38931], [0.186461, 12.181386, 7.0], [4.324049, 0.0, 8.623537], [-1.956917, 13.399524, 10.38931], [8.83456, 12.181386, 7.0], [0.0, 0.0, 8.623537], [6.691181, 13.399524, 10.38931], [9.99169, 3.492196, 20.140005], [8.656539, 6.149953, 18.531072], [10.611845, 5.485514, 17.078158], [8.036384, 4.156635, 17.078158], [9.99169, 3.492196, 15.625244], [8.656539, 6.149953, 14.01631], [4.651085, 14.123223, 20.140005], [7.416229, 2.163318, 18.531072], [9.371535, 1.498878, 17.078158], [6.796074, 0.17, 17.078158], [4.651085, 14.123223, 15.625244], [7.416229, 2.163318, 14.01631], [7.321387, 8.80771, 20.140005], [5.986236, 11.465467, 18.531072], [7.941542, 10.801027, 17.078158], [5.366081, 9.472149, 17.078158], [7.321387, 8.80771, 15.625244], [5.986236, 11.465467, 14.01631], [6.081078, 4.821074, 20.140005], [4.745926, 7.478831, 18.531072], [6.701233, 6.814392, 17.078158], [4.125771, 5.485514, 17.078158], [6.081078, 4.821074, 15.625244], [4.745926, 7.478831, 14.01631], [4.840768, 0.834439, 20.140005], [3.505616, 3.492196, 18.531072], [5.460923, 2.827757, 17.078158], [2.885461, 1.498878, 17.078158], [4.840768, 0.834439, 15.625244], [3.505616, 3.492196, 14.01631], [3.410775, 10.136588, 20.140005], [2.075623, 12.794345, 18.531072], [4.03093, 12.129906, 17.078158], [1.455468, 10.801027, 17.078158], [3.410775, 10.136588, 15.625244], [2.075623, 12.794345, 14.01631], [2.170465, 6.149953, 20.140005], [0.835313, 8.80771, 18.531072], [2.79062, 8.143271, 17.078158], [0.215158, 6.814392, 17.078158], [2.170465, 6.149953, 15.625244], [0.835313, 8.80771, 14.01631], [0.930155, 2.163318, 20.140005], [-0.404997, 4.821074, 18.531072], [1.55031, 4.156635, 17.078158], [11.946997, 2.827757, 17.078158], [0.930155, 2.163318, 15.625244], [-0.404997, 4.821074, 14.01631], [8.561697, 12.794345, 20.140005], [11.326842, 0.834439, 18.531072], [0.31, 0.17, 17.078158], [6.606391, 13.458784, 17.078158], [8.561697, 12.794345, 15.625244], [11.326842, 0.834439, 14.01631], [-0.499838, 11.465467, 20.140005], [-1.83499, 14.123223, 18.531072], [0.120317, 13.458784, 17.078158], [-2.455144, 12.129906, 17.078158], [-0.499838, 11.465467, 15.625244], [-1.83499, 14.123223, 14.01631], [-1.740148, 7.478831, 20.140005], [9.896849, 10.136588, 18.531072], [-1.119993, 9.472149, 17.078158], [9.276694, 8.143271, 17.078158], [-1.740148, 7.478831, 15.625244], [9.896849, 10.136588, 14.01631]]}, "relaxed": {"symbols": ["Cl", "Bi", "Te", "Cl", "Bi", "Te", "Cl", "Bi", "Te", "Cl", "Bi", "Te", "Cl", "Bi", "Te", "Cl", "Bi", "Te", "Cl", "Bi", "Te", "Cl", "Bi", "Te", "Cl", "Bi", "Te", "Cl", "Bi", "Te", "Cl", "Bi", "Te", "Cl", "Bi", "Te", "I", "Pb", "F", "F", "Pb", "I", "I", "Pb", "F", "F", "Pb", "I", "I", "Pb", "F", "F", "Pb", "I", "I", "Pb", "F", "F", "Pb", "I", "I", "Pb", "F", "F", "Pb", "I", "I", "Pb", "F", "F", "Pb", "I", "I", "Pb", "F", "F", "Pb", "I", "I", "Pb", "F", "F", "Pb", "I", "I", "Pb", "F", "F", "Pb", "I", "I", "Pb", "F", "F", "Pb", "I", "I", "Pb", "F", "F", "Pb", "I"], "cell": [[12.972148, 0.0, 0.0], [-4.100296, 14.617663, 0.0], [0.0, 0.0, 27.347033]], "positions": [[6.595886, 8.236026, 7.129506], [6.693099, 10.762021, 8.643232], [4.513845, 9.627532, 10.444211], [8.788948, 4.595368, 7.147379], [8.802872, 7.081607, 8.722184], [6.650571, 5.895229, 10.531795], [10.92709, 1.091956, 7.075853], [10.953976, 3.463124, 8.767233], [8.787938, 2.207558, 10.452129], [2.334159, 8.205992, 7.123244], [2.392867, 10.756077, 8.593556], [0.190289, 9.646721, 10.371528], [4.430198, 4.644989, 7.189572], [4.477269, 7.095536, 8.800426], [2.307638, 5.935788, 10.595483], [6.557341, 1.062453, 7.059648], [6.607708, 3.450612, 8.753559], [4.469064, 2.171941, 10.493022], [4.556582, 11.971054, 7.01304], [8.735409, -0.17931, 8.601964], [2.46482, 13.226646, 10.313141], [-1.984328, 8.174849, 7.097751], [-1.950238, 10.753343, 8.569551], [8.86005, 9.588829, 10.382367], [0.17706, 4.640579, 7.178543], [0.172617, 7.092227, 8.76648], [10.942153, 5.938498, 10.517991], [2.207733, 1.112363, 7.108723], [2.287907, 3.469307, 8.828223], [0.119201, 2.220322, 10.536158], [0.222619, 11.963181, 7.004378], [4.387945, -0.183522, 8.612024], [-1.862995, 13.166987, 10.347309], [8.815772, 12.013874, 7.040263], [0.065949, -0.173006, 8.675401], [6.756888, 13.221791, 10.389012], [9.955619, 3.602359, 20.298974], [8.627891, 6.258371, 18.672174], [10.581626, 5.589501, 17.207316], [8.007049, 4.269538, 17.215728], [9.959999, 3.601576, 15.750233], [8.642054, 6.265245, 14.12975], [4.619761, 14.233999, 20.298273], [7.384907, 2.27878, 18.672968], [9.338546, 1.609386, 17.205169], [6.766997, 0.281111, 17.231007], [4.620774, 14.230204, 15.764475], [7.34486, 2.272559, 14.159457], [7.296116, 8.915544, 20.30006], [5.957933, 11.570718, 18.680609], [7.909619, 10.912921, 17.207367], [5.350723, 9.576126, 17.222758], [7.290659, 8.918479, 15.752283], [5.955688, 11.561046, 14.122446], [6.05604, 4.931234, 20.300536], [4.719839, 7.582832, 18.681269], [6.673837, 6.929662, 17.206868], [4.101591, 5.595163, 17.230071], [6.046584, 4.939699, 15.75684], [4.723296, 7.57529, 14.123824], [4.809692, 0.946436, 20.296715], [3.469444, 3.605106, 18.686223], [5.422354, 2.949608, 17.223611], [2.838934, 1.622641, 17.237407], [4.798616, 0.955417, 15.786362], [3.460053, 3.615714, 14.149974], [3.385383, 10.24466, 20.301812], [2.048257, 12.903802, 18.680613], [4.011318, 12.235836, 17.22023], [1.433697, 10.902638, 17.238896], [3.390643, 10.238289, 15.77171], [2.026034, 12.890173, 14.197912], [2.139592, 6.258175, 20.305292], [0.810172, 8.910686, 18.678148], [2.773268, 8.247307, 17.224725], [0.183098, 6.914921, 17.229596], [2.144807, 6.25226, 15.760982], [0.827608, 8.894923, 14.183602], [0.888691, 2.274236, 20.306771], [-0.435904, 4.929122, 18.679213], [1.514957, 4.264468, 17.223369], [11.900412, 2.940866, 17.219097], [0.887837, 2.277681, 15.760639], [-0.423925, 4.919344, 14.130847], [8.525143, 12.903405, 20.301986], [11.28976, 0.948221, 18.677577], [0.263958, 0.284395, 17.215803], [6.571953, 13.569086, 17.219193], [8.521881, 12.906913, 15.761757], [11.268977, 0.942404, 14.112489], [-0.532266, 11.573143, 20.294086], [-1.876876, 14.238497, 18.684508], [0.082434, 13.574356, 17.237379], [-2.497693, 12.248846, 17.232435], [-0.531727, 11.574204, 15.792488], [-1.871899, 14.266548, 14.170789], [-1.773002, 7.58523, 20.295555], [9.863333, 10.243131, 18.675469], [-1.148492, 9.576071, 17.22555], [9.246934, 8.252232, 17.218003], [-1.766506, 7.579863, 15.763807], [9.902046, 10.265902, 14.163175]]}}, "notes_on_the_results": {"warnings": ["One barrier is too near zero for this method to settle the type of alignment."]}, "run_times": ["HSE06 bands of a free sheet in our DFT code, on 12×12 k-points, 2 runs (3 to 6 atoms): 20 to 50 s each on 16 vCPUs (AMD EPYC, Intel Xeon).", "HSE06 bands of a free sheet with spin–orbit coupling in our DFT code, on 12×12 k-points, 2 runs (3 to 6 atoms): 348 to 5,433 s each on 16 vCPUs (Intel Xeon).", "r²SCAN bands of a free sheet with spin–orbit coupling in our DFT code, on 24×24 k-points, 2 runs (3 to 6 atoms): 59 to 67 s each on 16 vCPUs (AMD EPYC, Intel Xeon).", "relaxation in r²SCAN+rVV10, in our DFT code (102 atoms): 422 s on 16 vCPUs (Intel Xeon).", "single point in r²SCAN+rVV10, in our DFT code, 3 runs (36 to 102 atoms): 28 to 84 s each on 16 vCPUs (AMD EPYC)."]}